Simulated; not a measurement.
{"molecule": "CuCl(thf)", "what": "How chloro(tetrahydrofuran)copper ionises, takes up an electron and breaks into ions, in the gas", "formula": "C4H8ClCuO", "ligands": {"thf": "tetrahydrofuran"}, "about": "Each species is calculated as one molecule in vacuum, in its lowest form found. Molecules are chosen to fill series, and some have never been made.", "series": ["The ions of Cu(thf)X, in the gas", "The ions of CuClL (L neutral), in the gas", "Ions by the loss of X from Cu(thf)X, in the gas", "Ions by the loss of Cl from CuClL (L neutral), in the gas", "Ions by the loss of thf from Cu(thf)X, in the gas", "Ions by the loss of L from CuClL (L neutral), in the gas"], "method": {"program": "PySCF 2.15.1, with density fitting. Our own code converges most of its orbitals, by direct minimisation, moves the atoms, and does some of its sums in a faster order.", "structures": "Relaxed in ωB97X-D3(BJ) and def2-TZVP (def2-SVP on C and H past 12 atoms), with core potentials beyond Kr, and with diffuse s and p functions for an anion. Differences of its forces gave the harmonic vibrations. Hirshfeld's charges and spins rest on spherical, spin-restricted Hartree–Fock atoms in their ground configurations, with fractional fillings.", "search": "A neutral's shapes, conformers and spins were searched with the learned potential OrbMol-v2, and then with DFT. Each ion was relaxed in its likely spins, first in def2-SVP, from the neutral's structure, from forms that the potential proposed and, with up to 8 atoms, from stretched and bent ones. It's the lowest form that any start reached, even if its bonds changed. Other isomers weren't searched for, and may lie lower.", "energies": "Differences of single points on those structures, with all electrons and scalar relativity (X2C), in x2c-TZVPPall with diffuse s, p and d functions (on H, x2c-TZVPall with a diffuse s). Each electronic state is the lowest found in ωB97X-D3(BJ), and the other methods start from it. Open shells are unrestricted, and so is a singlet where that was found to lower it. The main method is ωB97M-V, whose VV10 term is added after convergence, and B2GP-PLYP is a double hybrid. Each species has the spin that is lowest in ωB97M-V, unless all three other functionals put another lower. PBE0, and r²SCAN more so, tend to spread a hole or an extra electron too widely, which makes such ions too stable. An anion counts only if it holds its electron, in ωB97M-V and at its own structure, since the energy of one that doesn't depends on the basis.", "CCSD(T)": "On BHandHLYP's determinant of the same state, in x2c-QZVPPall with diffuse s to f functions (on H, x2c-TZVPPall with diffuse s and p). The empty orbitals are cut to the natural ones with fillings over about 10⁻⁴, and MP2 adds the rest. The valence is correlated, with the outer core of groups 1 to 12 and the filled d shell of groups 13 and 14. It isn't extrapolated to a complete basis.", "shared_terms": "Every method's value includes the same spin–orbit shift, from two-component X2C with Boettger's screening, in a split-valence basis, with 30% exact and 70% non-collinear Slater exchange, whose spin part is scaled where a transition metal's spin would otherwise change. In tests that scaling itself lowered a state by up to 0.14 eV (2% of an ionisation energy), and which states had it isn't recorded. The shift can also miss much of a degenerate level's lowering, which matters most in small radicals of heavy metals. Adiabatic values and thresholds are for 0 K, with the same unscaled zero-point energies. Vertical ones have none. An affinity is positive where the anion lies below the neutral.", "neutrals_whose_search_was_refined_in_PBE0-D3(BJ)_in_dft": ["CuCl(thf)", "CuCl", "THF"]}, "checks_against_measurements": ["On 24 measured vertical ionisation energies of transition metals' compounds (d⁰ and d¹⁰ halides and oxides, metallocenes and two carbonyls), ωB97M-V is off by a mean of 0.22 eV (2.3%), which passes the limit of 5% that was set beforehand, as do its trends. It had no case like this one, so this counts as unchecked.", "On 23 measured adiabatic ionisation energies of transition metals' compounds (small oxides, carbonyls, Cp compounds and three monofluorides), ωB97M-V is off by a mean of 0.22 eV (2.9%), which passes the limit of 5% that was set beforehand, as do its trends. It had no case like this one, so this counts as unchecked.", "On 36 measured adiabatic electron affinities of transition metals' compounds (mostly oxides and carbonyls, with only two halides), ωB97M-V is off by a mean of 0.20 eV (9.8%), which passes the limit of 12% that was set beforehand, as do its trends. It had no case like this one, so this counts as unchecked.", "On 14 measured vertical detachment energies (two thirds of them of metal halides' closed-shell anions), ωB97M-V is off by a mean of 0.13 eV (2.7%), but that is too few to judge. It gave no value for 1 more. Its mean signed error is -2.0%, and its largest is 0.22 eV. Its differences between related molecules are 17% off, and 5 of the 5 that are clearly not zero have the right sign. The other methods' mean errors are PBE0-D3(BJ) 11.1% on 14, r²SCAN-D4 15.0% on 14, B2GP-PLYP-D3(BJ) 5.4% on 14, CCSD(T) 1.2% on 14.", "On 16 measured thresholds of dissociative ionisation (of halomethanes, three hydrides and three carbonyls), ωB97M-V is off by a mean of 0.25 eV (2.1%), which passes the limit of 3% that was set beforehand, as do its trends. It had no case like this one, so this counts as unchecked.", "Vertical affinities and the other thresholds have no check of their own."], "check_of_the_search": "120 of these molecules, of up to 25 atoms, were drawn at random and calculated again from other starts, with twice the search. Of 63 main-group ones, 59 kept their ionisation energies and adiabatic affinity within 0.05 eV (about 0.5% of an ionisation energy), and in 1 a value changed by over 0.2 eV or only one search found the ion. Of 57 with a transition metal, 54 kept their ionisation energies and adiabatic affinity within 0.05 eV (about 0.5% of an ionisation energy), and in none a value changed by over 0.2 eV or only one search found the ion.", "check_in_a_second_code": "Psi4 1.11 repeated ωB97M-V's single points for 56 small molecules drawn at random, from its own first guess and with no search for the electronic state. Of 99 adiabatic ionisation energies and affinities, 88 agree within 0.02 eV (about 0.2% of an ionisation energy, or 1% of an affinity), and 9 differ by over 0.1 eV. In 8 of those Psi4's total energies are the higher, as they would be if it stopped in a higher state. The median difference is 0.3 meV. ", "doubts": ["Some of these results are doubtful; see the notes after them."], "ionisation": {"vertical_ionisation_energy": {"eV": {"ωB97M-V": 8.7, "PBE0-D3(BJ)": 8.49, "r²SCAN-D4": 8.31, "B2GP-PLYP-D3(BJ)": 9.43, "CCSD(T)": 9.02}, "agreement": "They agree on its sign, and span 1.12 eV (13% of ωB97M-V's).", "of_which_eV": {"spin–orbit": -0.03}}, "adiabatic_ionisation_energy": {"eV": {"ωB97M-V": 8.47, "PBE0-D3(BJ)": 8.26, "r²SCAN-D4": 8.03, "B2GP-PLYP-D3(BJ)": 9.27, "CCSD(T)": 8.69}, "agreement": "They agree on its sign, and span 1.24 eV (15% of ωB97M-V's).", "of_which_eV": {"zero-point": 0.0, "spin–orbit": -0.02}}, "the_ion's_relaxation_from_the_neutral's_structure_in_ωB97M-V_eV": -0.24, "the_orbital_that_is_emptied_in_ωB97M-V": {"percent_on": {"Cu 3d": 51, "Cl 3p": 43}, "rms_radius_Å": 1.5, "without_that_electron_it_is_a": "doublet"}}, "attachment": {"adiabatic_electron_affinity": {"the_ion_is": "loosely held pieces", "eV": {"ωB97M-V": 0.21, "PBE0-D3(BJ)": 0.31, "r²SCAN-D4": 0.3, "B2GP-PLYP-D3(BJ)": 0.1, "CCSD(T)": 0.04}, "agreement": "They leave its sign open, as one is within 0.05 eV of zero, and span 0.27 eV (129% of ωB97M-V's).", "of_which_eV": {"zero-point": 0.04, "spin–orbit": 0.0}}, "anion's_vertical_detachment_energy": {"the_ion_is": "loosely held pieces", "eV": {"ωB97M-V": 1.65, "PBE0-D3(BJ)": 1.76, "r²SCAN-D4": 1.99, "B2GP-PLYP-D3(BJ)": 1.71, "CCSD(T)": 1.72}, "agreement": "They agree on its sign, and span 0.34 eV (21% of ωB97M-V's).", "of_which_eV": {"spin–orbit": 0.0}}, "the_extra_electron's_orbital_in_the_relaxed_anion_in_ωB97M-V": {"percent_on": {"Cu 4s": 74, "Cl 3p": 9, "beyond the free atoms' filled and partly filled shells": 12}, "rms_radius_Å": 2.2, "without_that_electron_it_is_a": "singlet"}, "notes": ["At the neutral's structure, CuCl(thf)⁻ isn't bound in these calculations, so no vertical affinity is given.", "CuCl(thf)⁻ has 1 stretched or broken Cu–O bond (5.45 Å). Without the long bond, its pieces are CuCl (Hirshfeld charge -0.84) and C4H8O (Hirshfeld charge -0.16).", "A spectrum is unlikely to show the adiabatic value, since that form is so unlike the neutral, and a barrier may lie between them.", "In the search's def2-SVP, the lowest form with the neutral's bonds is a doublet 0.3 eV higher, which may not be a minimum.", "With its dipole of 9.7 D in ωB97M-V, the neutral probably does hold an electron at its own structure, in a diffuse orbital, by up to a few tenths of an eV."]}, "breaking": {"a_threshold_is": "The least energy that an electron has to bring, for two parts at rest in their lowest forms. An ion can appear later than that, since no barrier or rate of breaking is calculated, and attachment happens only at the molecule's resonances, which aren't calculated either. A negative threshold means that the step gives out energy. To break a bond into neutrals or an ion pair, an electron usually has to excite the molecule first, which can take several eV more than the energy given. Only the breaks that are listed were calculated, and another, such as one within a ligand or the loss of H2 or HX, may need less.", "breaks": [{"parts": [{"species": "Cu(thf)", "name": "(tetrahydrofuran)copper", "spins": {"Cu(thf)": "doublet"}, "notes": ["Its ions weren't calculated here."]}, {"species": "Cl", "name": "chlorine atom", "spins": {"Cl": "doublet", "Cl⁺": "triplet", "Cl⁻": "singlet"}, "in_ωB97M-V_eV": {"adiabatic ionisation energy": 12.99, "adiabatic electron affinity": 3.59}}], "thresholds": [{"bond dissociation energy at 0 K": "CuCl(thf) → Cu(thf) + Cl", "eV": {"ωB97M-V": 4.9, "PBE0-D3(BJ)": 4.76, "r²SCAN-D4": 4.93, "B2GP-PLYP-D3(BJ)": 4.88, "CCSD(T)": 4.98}, "agreement": "They agree on its sign, and span 0.22 eV (4% of ωB97M-V's).", "of_which_eV": {"zero-point": -0.05, "spin–orbit": -0.04}}, {"dissociative ionisation": "e⁻ + CuCl(thf) → Cu(thf) + Cl⁺ + 2 e⁻", "eV": {"ωB97M-V": 17.88, "PBE0-D3(BJ)": 17.73, "r²SCAN-D4": 17.95, "B2GP-PLYP-D3(BJ)": 17.77, "CCSD(T)": 17.88}, "agreement": "They agree on its sign, and span 0.22 eV (1% of ωB97M-V's).", "of_which_eV": {"zero-point": -0.05, "spin–orbit": -0.01}, "dissociation_energy_of_CuCl(thf)⁺_into_these_in_ωB97M-V_eV": 9.41}, {"dissociative attachment": "e⁻ + CuCl(thf) → Cu(thf) + Cl⁻", "eV": {"ωB97M-V": 1.31, "PBE0-D3(BJ)": 1.24, "r²SCAN-D4": 1.36, "B2GP-PLYP-D3(BJ)": 1.37, "CCSD(T)": 1.46}, "agreement": "They agree on its sign, and span 0.22 eV (17% of ωB97M-V's).", "of_which_eV": {"zero-point": -0.05, "spin–orbit": 0.0}, "dissociation_energy_of_CuCl(thf)⁻_into_these_in_ωB97M-V_eV": 1.53}]}, {"parts": [{"species": "CuCl", "name": "copper monochloride", "spins": {"CuCl": "singlet", "CuCl⁺": "doublet", "CuCl⁻": "doublet"}, "in_ωB97M-V_eV": {"adiabatic ionisation energy": 10.04, "adiabatic electron affinity": 1.28}}, {"species": "THF", "name": "tetrahydrofuran", "spins": {"THF": "singlet", "THF⁺": "doublet"}, "in_ωB97M-V_eV": {"adiabatic ionisation energy": 9.22}, "notes": ["No form of THF⁻ was found that holds its electron and lies less than 1 eV above THF, in ωB97X-D3(BJ) and without zero-point energy."]}], "thresholds": [{"bond dissociation energy at 0 K": "CuCl(thf) → CuCl + THF", "eV": {"ωB97M-V": 1.39, "PBE0-D3(BJ)": 1.4, "r²SCAN-D4": 1.61, "B2GP-PLYP-D3(BJ)": 1.55, "CCSD(T)": 1.68}, "agreement": "They agree on its sign, and span 0.29 eV (21% of ωB97M-V's).", "of_which_eV": {"zero-point": -0.06, "spin–orbit": 0.0}}, {"dissociative ionisation": "e⁻ + CuCl(thf) → CuCl⁺ + THF + 2 e⁻", "eV": {"ωB97M-V": 11.44, "PBE0-D3(BJ)": 11.35, "r²SCAN-D4": 11.43, "B2GP-PLYP-D3(BJ)": 11.67, "CCSD(T)": 11.82}, "agreement": "They agree on its sign, and span 0.47 eV (4% of ωB97M-V's).", "of_which_eV": {"zero-point": -0.06, "spin–orbit": -0.05}, "dissociation_energy_of_CuCl(thf)⁺_into_these_in_ωB97M-V_eV": 2.97}, {"dissociative ionisation": "e⁻ + CuCl(thf) → CuCl + THF⁺ + 2 e⁻", "eV": {"ωB97M-V": 10.62, "PBE0-D3(BJ)": 10.46, "r²SCAN-D4": 10.52, "B2GP-PLYP-D3(BJ)": 10.87, "CCSD(T)": 11.09}, "agreement": "They agree on its sign, and span 0.63 eV (6% of ωB97M-V's).", "of_which_eV": {"zero-point": -0.15, "spin–orbit": 0.0}, "dissociation_energy_of_CuCl(thf)⁺_into_these_in_ωB97M-V_eV": 2.14}, {"dissociative attachment": "e⁻ + CuCl(thf) → CuCl⁻ + THF", "eV": {"ωB97M-V": 0.12, "PBE0-D3(BJ)": 0.01, "r²SCAN-D4": 0.04, "B2GP-PLYP-D3(BJ)": 0.23, "CCSD(T)": 0.35}, "agreement": "They leave its sign open, as one is within 0.05 eV of zero, and span 0.34 eV (283% of ωB97M-V's).", "of_which_eV": {"zero-point": -0.07, "spin–orbit": 0.0}, "dissociation_energy_of_CuCl(thf)⁻_into_these_in_ωB97M-V_eV": 0.33}, {"ion pair": "e⁻ + CuCl(thf) → CuCl⁻ + THF⁺ + e⁻", "eV": {"ωB97M-V": 9.34, "PBE0-D3(BJ)": 9.06, "r²SCAN-D4": 8.96, "B2GP-PLYP-D3(BJ)": 9.55, "CCSD(T)": 9.76}, "agreement": "They agree on its sign, and span 0.80 eV (9% of ωB97M-V's).", "of_which_eV": {"zero-point": -0.16, "spin–orbit": 0.0}}]}], "notes": ["Some or all of the channels that give an ion of Cu(thf) are missing here, and they may need much less than those given."]}, "structures": [{"species": "CuCl(thf)", "spin": "singlet", "in_ωB97X-D3(BJ)": {"parts": [{"part": "Cu", "count": 1, "Hirshfeld_charge_e": 0.25}, {"part": "Cl", "count": 1, "distances_Å": {"Cu–Cl": 2.085}, "Hirshfeld_charge_e": -0.47}, {"part": "thf", "count": 1, "distances_Å": {"Cu–O": 1.938}, "Hirshfeld_charge_e": 0.22}], "angles_degrees": {"Cl–Cu–O": [180]}, "zero_point_energy_eV": 3.292, "atoms_Å": "Cu 0.000 0.000 0.000; Cl 0.506 -0.299 2.001; C -1.209 1.352 -3.804; C -0.441 0.070 -4.208; C 0.256 -0.383 -2.918; O -0.460 0.287 -1.861; C -0.790 1.599 -2.355; H -0.964 2.212 -4.443; H -2.294 1.189 -3.863; H 0.294 0.256 -5.003; H -1.134 -0.702 -4.570; H 0.197 -1.461 -2.720; H 1.313 -0.066 -2.885; H -1.580 2.005 -1.710; H 0.104 2.243 -2.283"}}, {"species": "CuCl(thf)⁺", "spin": "doublet", "⟨S²⟩_in_ωB97M-V": 0.76, "starts_relaxed": {"by the learned potential": 22, "by DFT": 2}, "in_ωB97X-D3(BJ)": {"parts": [{"part": "Cu", "count": 1, "Hirshfeld_charge_e": 0.65, "Hirshfeld_spin": 0.47}, {"part": "Cl", "count": 1, "distances_Å": {"Cu–Cl": 2.028}, "Hirshfeld_charge_e": -0.04, "Hirshfeld_spin": 0.48}, {"part": "thf", "count": 1, "distances_Å": {"Cu–O": 1.856}, "Hirshfeld_charge_e": 0.39, "Hirshfeld_spin": 0.06}], "angles_degrees": {"Cl–Cu–O": [178]}, "zero_point_energy_eV": 3.296, "atoms_Å": "Cu 0.000 0.000 0.000; Cl 0.371 -0.261 1.977; C -1.471 0.969 -3.765; C -0.396 -0.054 -4.146; C -0.165 -0.804 -2.846; O -0.397 0.218 -1.799; C -1.037 1.421 -2.383; H -1.522 1.815 -4.465; H -2.466 0.499 -3.724; H 0.528 0.448 -4.472; H -0.718 -0.733 -4.948; H -0.900 -1.605 -2.677; H 0.855 -1.187 -2.708; H -1.856 1.714 -1.713; H -0.268 2.207 -2.410"}}, {"species": "CuCl(thf)⁻", "spin": "doublet", "⟨S²⟩_in_ωB97M-V": 0.75, "starts_relaxed": {"by the learned potential": 18, "by DFT": 3}, "in_ωB97X-D3(BJ)": {"parts": [{"part": "Cu", "count": 1, "Hirshfeld_charge_e": -0.33, "Hirshfeld_spin": 0.9}, {"part": "Cl", "count": 1, "distances_Å": {"Cu–Cl": 2.224}, "Hirshfeld_charge_e": -0.51, "Hirshfeld_spin": 0.06}, {"part": "thf", "count": 1, "distances_Å": {"Cu–O": 5.449}, "Hirshfeld_charge_e": -0.16, "Hirshfeld_spin": 0.04}], "angles_degrees": {"Cl–Cu–O": [49]}, "zero_point_energy_eV": 3.25, "atoms_Å": "Cu 0.000 0.000 0.000; Cl 1.135 -0.502 1.845; C -2.274 -1.293 2.927; C -2.289 0.248 3.040; C -1.528 0.515 4.346; O -1.700 -0.664 5.134; C -1.548 -1.739 4.206; H -1.733 -1.624 2.029; H -3.298 -1.698 2.889; H -3.320 0.631 3.102; H -1.792 0.723 2.180; H -0.455 0.671 4.133; H -1.916 1.367 4.927; H -0.477 -1.902 3.993; H -1.971 -2.644 4.671"}}], "notes_on_the_results": {"doubts": ["ωB97M-V is 0.47 eV from CCSD(T) for e⁻ + CuCl(thf) → CuCl + THF⁺ + 2 e⁻ (and over 0.35 eV for 2 more thresholds), so the main value is unsure.", "The double hybrid lies 0.80 eV outside the other functionals' range for the adiabatic ionisation energy (and over 0.6 eV for the vertical ionisation energy). Either side may be wrong, as where one determinant describes a species badly.", "In B2GP-PLYP-D3(BJ) and CCSD(T), CuCl(thf)⁺ at the neutral's structure slid away from the electronic state that it started in."]}, "run_times": ["ωB97X-D3(BJ) relaxations of a neutral species, with its vibrations, and its single points in four functionals and with spin–orbit coupling, and its ions at that structure, its Hartree–Fock orbitals and its dipole in small fields, in PySCF (15 atoms): 849 s on 8 vCPUs (AMD EPYC).", "CCSD(T) in a quadruple-zeta basis, in PySCF, 6 runs (14 to 15 atoms): 976 to 11,546 s each on 32 vCPUs (AMD EPYC).", "search over the ions' shapes, conformers and spins, with the learned potential OrbMol-v2, 2 runs (13 to 15 atoms): 40 to 53 s each on 4 vCPUs (AMD EPYC, Intel Xeon).", "ωB97X-D3(BJ) relaxations of a cation, with its vibrations, and its single points in four functionals and with spin–orbit coupling, in PySCF (15 atoms): 740 s on 8 vCPUs (AMD EPYC).", "ωB97X-D3(BJ) relaxations of an anion, with its vibrations, and its single points in four functionals and with spin–orbit coupling, in PySCF (15 atoms): 1,543 s on 8 vCPUs (AMD EPYC).", "search over shapes, conformers and spins, with the learned potential OrbMol-v2 (14 atoms): 29 s on 4 vCPUs (AMD EPYC).", "ωB97X-D3(BJ) relaxations of a neutral species, with its vibrations, and its single points in four functionals and with spin–orbit coupling, in PySCF (14 atoms): 470 s on 8 vCPUs (AMD EPYC).", "ωB97X-D3(BJ) relaxations of a neutral species, with its vibrations, and its single points in four functionals and with spin–orbit coupling, and its ions at that structure, its Hartree–Fock orbitals and its dipole in small fields, in PySCF, 3 runs (1 to 13 atoms): 20 to 278 s each on 4 vCPUs (AMD EPYC).", "CCSD(T) in a quadruple-zeta basis, in PySCF, 3 runs (1 atoms): 6 to 10 s each on 4 vCPUs (AMD EPYC).", "ωB97X-D3(BJ) relaxations of a cation, with its vibrations, and its single points in four functionals and with spin–orbit coupling, in PySCF, 3 runs (1 to 13 atoms): 14 to 252 s each on 4 vCPUs (AMD EPYC).", "ωB97X-D3(BJ) relaxations of an anion, with its vibrations, and its single points in four functionals and with spin–orbit coupling, in PySCF, 2 runs (1 to 2 atoms): 13 to 126 s each on 4 vCPUs (AMD EPYC).", "CCSD(T) in a quadruple-zeta basis, in PySCF, 6 runs (2 to 13 atoms): 75 to 518 s each on 8 vCPUs (AMD EPYC, Intel Xeon).", "ωB97X-D3(BJ) relaxations of an anion, in PySCF (13 atoms): 40 s on 4 vCPUs (Intel Xeon)."]}